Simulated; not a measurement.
{"fragment": "MoF5", "formula": "MoF5", "covered_by": "Mo*, 24 in the cell, or 19.4 a nm²", "face": "tetragonal MoSi₂(112)", "about": "Part of a network of reactions for the thermal atomic layer deposition of MoSi2 on itself. The slab was cut from the crystal at rev-vdW-DF2's lattice (a = 3.215, c = 7.867 Å), and is 8.3 Å thick, with its lowest 57% of atoms held and Si outermost. In rev-vdW-DF2 it had the lowest surface energy of 19 endings of 9 low-index faces that aren't polar, each in its smallest cell, at chemical potentials midway between those of the film's equilibria with its two neighbouring solids. In rev-vdW-DF2's tests of this slab with Cl, CO and an adatom, a finer k-mesh than the energies' moved an energy of adsorption by up to 0.02 eV (1.8%), a wider cell (where the site was the same) by 0.03 eV (2.3%), and more held layers by 0.09 eV (7.4%), where the percentages are of those energies' mean size. Its outer atoms shift off their symmetric places, in patterns that lie within 0.02 eV a cell of one another. The film is taken to be this form of the crystal, though it may grow in another, or be amorphous.", "method": "Plane-wave PAW DFT in our DFT code. rev-vdW-DF2 made the structures and vibrations, from starts that learned potentials proposed, and r²SCAN+rVV10, optB88-vdW and RPBE are single points on those structures. optB88-vdW is close kin to rev-vdW-DF2, so their agreement shows little. RPBE has no dispersion, so it binds large fragments too weakly, to the slab and to each other. A star marks what is adsorbed. Energies are electronic, with no zero-point energy unless they say so. PET-MAD ran with D3 dispersion. The slab is Mo24Si60, with its lowest 48 atoms held, in a cell of 1.24 nm² by 27.5 Å, with a dipole correction. Its k-mesh is 2×2 shifted for structures and 3×3 for energies, which are extrapolated from a Gaussian smearing of 0.2 eV. Each energy had a search for lower electronic states. rev-vdW-DF2's also tested for a magnet, and the other methods have spin only where it found one. In a bond or a structure the slab's atoms are marked (s) and the layer's (l), and z is from the slab's highest atom under the layer alone. Atoms count as bonded within 1.22 times the sum of their covalent radii plus 0.1 Å, and hollows of different stacking aren't told apart. Wavenumbers are with the slab held still, so by the reduced mass the stretch of a bond to one of its atoms is too low, by up to about half where that atom is much the lighter. The layer is held still too, so the stretch of a heavy atom's bond to one of its light atoms can be several times too low. The layer serves as the surface. Its atoms stay near their places in the lowest arrangement found in which all touch the slab, and none of the slab's moves by over about 1.8 Å. Each energy is taken against that layer alone. Whatever the equation names is added to the whole layer. Whether such a layer would form, or last at a process's temperature, isn't tested here.", "the_layer_alone_in_rev-vdW-DF2": {"copies_by_their_bonds": {"Mo to 1 Si": 9, "Mo to 2 Mo and 5 Si": 6, "Mo to 1 Mo and 2 Si": 3, "Mo to 1 Mo and 3 Si": 3, "Mo to 2 Si": 3}, "contacts_of_bonding_length_between_copies": {"Mo–Mo": 73}}, "known_errors": ["Against 9 binding energies of H, O and small molecules on Ru, Rh and Ir, derived from measurements, the mean absolute error was 0.33 eV (29% of the mean size) in rev-vdW-DF2, 0.49 (43%) in r²SCAN+rVV10, 0.33 (29%) in optB88-vdW and 0.29 (25%) in RPBE. In rev-vdW-DF2, all of them were too strong. RPBE's error is mostly that of NH₃ and two alkanes, which it binds too weakly or not at all. In rev-vdW-DF2, 7 differences between them of over 0.2 eV (0.61 on average) were 25% off, and 100% had the right sign. So rev-vdW-DF2 missed our pass mark (0.2 eV and 25%, with differences under 50% off and 85% right in sign). Trends between faces are barely tested. No measured case had a halogen, a precursor or a large ligand, or was on Mo or a compound.", "In all 26 whole reactions that were checked against tabulated enthalpies (of metal halides, carbonyls and RuO₄), all four methods put the way from the gaseous precursor to the film too far uphill, by a mean 1.6 to 1.9 eV a molecule (47% to 57% of the mean size). Their spread doesn't show this error, and how it's shared among the steps is unknown.", "That check is of clean faces. Among spectators only two values were checked, water's binding among O on Ru and CO's barrier to burning among O on Rh (with 0.44 of a layer, against the measured 0.5), and the mean absolute error was 0.18 eV (20% of the mean size) in rev-vdW-DF2, 0.33 (37%) in r²SCAN+rVV10, 0.18 (21%) in optB88-vdW and 0.27 (30%) in RPBE. These are too few for a pass.", "A lower arrangement may exist. A fragment that is no step's reactant has seldom had such a start.", "Of 161 random states and tops on covered faces, a search twice as long from another seed found one lower by over 0.1 eV for 29 (18%), by 1.12 eV at most, and only a higher one for 25. It found one for 1 of the 2 that had none.", "In 14 random cases with no spin in the narrower cells, VASP's r²SCAN+rVV10 gave the saddles' heights over their two ends within 0.008 eV of this program's on average (1.0% of their mean size), and 0.04 eV at worst."], "search": "The learned potential PET-MAD relaxed 112 starts, and then 96 changes to the lowest. The starts brought the free molecule down onto the layer, and as that could bond its centre to the surface, 72 more were docked. Another learned potential relaxed the lowest again, with more starts. DFT relaxed 5 of the proposed structures.", "reaction": "MoF5(g) → MoF5*", "its_energy_eV": {"covered": {"rev-vdW-DF2": -6.05, "r²SCAN+rVV10": -6.7, "optB88-vdW": -6.18, "RPBE": -4.64, "range": "2.06 eV, 35% of their mean size (0.65 eV without RPBE)", "signs": "agree"}, "clean": {"rev-vdW-DF2": -2.75, "r²SCAN+rVV10": -3.41, "optB88-vdW": -2.87, "RPBE": -1.73}}, "rise_from_the_clean_face_eV": {"rev-vdW-DF2": -3.3, "r²SCAN+rVV10": -3.29, "optB88-vdW": -3.3, "RPBE": -2.91, "range": "0.39 eV, 12% of their mean size (0.01 eV without RPBE)", "signs": "agree"}, "in_rev-vdW-DF2": {"bonded": "Mo to 5 Mo; F to 1 Mo (×4)", "bonded_on_the_clean_face": "Mo to 1 Mo and 2 Si; F to 1 Si (×3)", "bonds_to_the_slab_Å": {"Mo1–Mo(l)": [2.31, 3.28, 3.32, 3.4, 3.43], "F2–Mo(l)": [2.08], "F3–Mo(l)": [2.08], "F4–Mo(l)": [2.04], "F6–Mo(l)": [2.04]}, "own_bonds_Å": {"Mo1–F2": 2.09, "Mo1–F3": 2.09, "Mo1–F4": 2.19, "Mo1–F5": 1.89, "Mo1–F6": 2.19}, "bader_charge_e": -1.7, "bader_charges_e": {"Mo1": 1.63, "F2": -0.68, "F3": -0.68, "F4": -0.68, "F5": -0.6, "F6": -0.68}, "work_function_eV": {"the_layer_alone": 4.26, "with_it": 4.91}, "wavenumbers_cm-1": "69 72 113 117 192 198 236 244 275 300 328 354 357 364 393 411 416 597", "structure_Å": "Mo1 0.00 0.00 4.36; F2 -2.07 -0.22 4.55; F3 -0.35 -2.05 4.58; F4 -0.87 2.01 4.39; F5 1.26 1.19 5.09; F6 1.96 -0.99 4.39; Mo(l) -2.95 -0.54 2.68; Mo(l) -0.56 2.63 2.48; Mo(l) 0.13 0.13 2.06; Mo(l) -0.72 -2.89 2.71; Mo(l) 2.65 -0.69 2.49"}, "doubts": ["Some of these results are doubtful; see the notes after them."], "notes_on_the_results": {"doubts": ["MoF5* moves distant atoms of the slab or the layer by up to 1.34 Å, so its energy may include a change of the face itself.", "In rev-vdW-DF2 1 of 5 starts of MoF5* didn't stay as they were. The lowest of those became MoF3* + 2 F*, 0.21 eV below the given state, which may be short-lived.", "On PET-MAD 56 of 112 starts of MoF5* broke up, so it may split as it lands. Its state is only the lowest that stayed whole."]}, "run_times": ["a search for a fragment's layers with the learned potential PET-MAD (112 atoms): 2,851 s on 16 vCPUs (AMD EPYC).", "anneals by molecular dynamics, and relaxations with a learned potential, and not DFT (108 atoms): 99 s on one shared H100.", "relaxations with a learned potential, and not DFT, 2 runs (108 to 114 atoms): 1 to 19 s each on one shared H100.", "rev-vdW-DF2 relaxation of a slab in our DFT code, 10 runs (108 to 114 atoms): 107 to 1,511 s each on 16 vCPUs (AMD EPYC, Intel Xeon).", "rev-vdW-DF2 single point on a slab in our DFT code, with a search for lower electronic states, 4 runs (108 to 114 atoms): 69 to 466 s each on 16 vCPUs (AMD EPYC, Intel Xeon).", "a search for a fragment's poses with the learned potential PET-MAD (114 atoms): 2,242 s on 16 vCPUs (AMD EPYC).", "r²SCAN+rVV10 single point on a slab in our DFT code, with a search for lower electronic states, 2 runs (108 to 114 atoms): 256 to 423 s each on 16 vCPUs (AMD EPYC, Intel Xeon).", "optB88-vdW single point on a slab in our DFT code, with a search for lower electronic states, 2 runs (108 to 114 atoms): 135 to 163 s each on 16 vCPUs (Intel Xeon).", "RPBE single point on a slab in our DFT code, with a search for lower electronic states, 2 runs (108 to 114 atoms): 171 to 173 s each on 16 vCPUs (Intel Xeon).", "rev-vdW-DF2 force constants of an adsorbate by finite differences in our DFT code (114 atoms): 1,772 s on 16 vCPUs (Intel Xeon)."]}